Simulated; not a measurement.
{"material": "BaTiO₃/KNbO₃ on BaTiO₃(001)", "family": "junctions of perovskite oxides", "design": {"substrate": "BaTiO3", "face": "001", "first": "BaTiO3", "second": "KNbO3"}, "junction": "BaTiO₃/KNbO₃ on BaTiO₃(001)", "structure": "perovskite", "substrate": "BaTiO₃", "face": "(001)", "method": {"program": "dft", "version": "0.2.0 for most permittivities and relaxations of superlattices", "settings": "PAW at 520 eV. Each layer is relaxed in r²SCAN as a strained bulk crystal. Its band edges are those of a dielectric-dependent hybrid, which is PBE0 with its share of exact exchange set once to the inverse of the layer's electronic permittivity in r²SCAN. r²SCAN adds the shifts from a finer k-mesh and from spin–orbit coupling. The potentials at the atoms of an r²SCAN superlattice line up the two layers, whose middles are held while the interfaces relax, and the barriers are the mean of its two interfaces'."}, "check_against_measurements": {"summary": "The barrier for holes was compared with five measured junctions (Schafranek et al., 2011; Treske et al., 2015; Baniecki et al., 2017; Kim et al., 2019; Hoffmann et al., 2026), which are too few for a verdict. Two of the five are photoemission values that their authors think 0.3 and 0.4 eV too small, and two more junctions were left out since laboratories disagree. Its mean error was 0.58 eV in a value, more than the measured values' mean size of 0.34 eV, and 0.43 eV in a change between two junctions, which beats predicting no change (0.73 eV) only through one of the five. Two barriers calculated as 1.1 eV were measured as 0.16 and 0.30 eV, and one calculated as −0.54 eV as 0.15 eV. HSE06, which hadn't been chosen beforehand, did better on the same five, with 0.37 eV in a value and 0.16 eV in a change. The barrier for electrons did worse than predicting no change, with a mean error of 1.2 eV on six junctions, whose values were derived from valence offsets and gaps, or from tunnelling fits that their authors call underestimates (Kim et al., 2017 and 2019; Cho et al., 2021). Alloys and the gaps are unchecked.", "properties": {"barrier for holes": {"bar": "missed, with too few cases, an error in a change of 0.43 eV, against a bar of 0.35 and 0.73 for predicting no change, and an error in a value of 0.58 eV, against a bar of 0.17", "least_change_taken_as_resolved": "0.75 eV"}}, "failed": {"barrier for electrons": "an error in a change of 0.83 eV, against a bar of 0.13 and 0.27 for predicting no change"}}, "warnings": "An alloy is one small ordered cell, the interfaces are undoped, and the atoms don't vibrate. Whether a layer could be grown, or would relax its strain, separate or take another structure, is untested. Each bulk layer keeps a centre of inversion, so a ferroelectric is calculated unpolarised. The superlattice's free planes can polarise. In five junctions with a titanate, barring their moves in the plane changed the r²SCAN line-up by up to 0.05 eV. Relaxed in the DFT code's r²SCAN, eleven alloys' lattice constants lay from 0.1% below to 0.8% above the interpolated ones, so an alloy's strains can be out by that much. Two B cations in equal amounts are in rock-salt order, whose gap may be far from a random alloy's. The layers share an AO plane at one interface and a BO₂ plane at the other, and the barriers are the mean of the two. Those planes leave no charge even where the cations' valences differ, so any electron gas is left out.", "definitions": "The barrier for electrons is the second layer's conduction edge less the first's, and that for holes is the first's valence edge less the second's. Of the four methods, the last is the result, and the only one that the check against measurements speaks of. The substrate only sets the lattice in the plane. Strain is positive under tension, against a lattice that in an alloy is interpolated linearly between calculated ones.", "barriers_from_the_first_layer_into_the_second_eV": {"r²SCAN": {"electrons": -0.267, "holes": 0.043}, "HSE06": {"electrons": -0.426, "holes": 0.034}, "dielectric-dependent hybrid": {"electrons": -0.347, "holes": 0.079}, "that hybrid with spin–orbit coupling": {"electrons": -0.376, "holes": 0.08}}, "calculated_alignment": "between straddling and staggered, as one barrier is under 0.1 eV", "layers": [{"material": "BaTiO₃", "is_an_ordered_model_of_an_alloy": false, "strains_along_the_cell_vectors_in_the_plane_percent": [0.0, 0.0], "principal_strains_in_the_plane_percent": [0.0, 0.0], "strain_along_the_growth_percent": -0.01, "mean_bonds_A": {"Ti–O": 1.997}, "mean_B_O_B_angles_degrees": {"in the plane": 180.0, "across the plane": 180.0}, "electronic_permittivity_r2scan": 6.04, "share_of_exact_exchange": 0.165, "orbitals_of_the_edges_r2scan": {"valence": {"O 2p": 1.0}, "conduction": {"Ti 3d": 1.0}}, "gap_eV": {"r²SCAN": 2.173, "HSE06": 3.222, "dielectric-dependent hybrid": 3.203, "that hybrid with spin–orbit coupling": 3.187}, "structure_before_relaxing_A": {"symbols": ["O", "O", "O", "O", "O", "O", "O", "O", "O", "O", "O", "O", "Ti", "Ti", "Ti", "Ti", "Ba", "Ba", "Ba", "Ba"], "cell": [[5.649, 0.0, 0.0], [0.0, 5.649, 0.0], [0.0, 0.0, 7.988]], "positions": [[1.271025, 1.553475, -0.199722], [4.095525, 1.271025, 0.199722], [1.553475, 4.377975, -0.199722], [4.377975, 4.095525, 0.199722], [0.282418, 0.0, 1.997], [2.542082, 2.8245, 1.997], [1.271025, 1.553475, 4.193722], [4.095525, 1.271025, 3.794278], [1.553475, 4.377975, 4.193722], [4.377975, 4.095525, 3.794278], [-0.282418, 0.0, 5.991], [3.106918, 2.8245, 5.991], [0.0, 0.0, 0.0], [2.8245, 2.8245, 0.0], [0.0, 0.0, 3.994], [2.8245, 2.8245, 3.994], [2.8245, 0.0, 1.997], [0.0, 2.8245, 1.997], [2.8245, 0.0, 5.991], [0.0, 2.8245, 5.991]]}, "structure_after_relaxing_A": {"symbols": ["O", "O", "O", "O", "O", "O", "O", "O", "O", "O", "O", "O", "Ti", "Ti", "Ti", "Ti", "Ba", "Ba", "Ba", "Ba"], "cell": [[5.649, 0.0, 0.0], [0.0, 5.649, 0.0], [0.0, 0.0, 7.987592]], "positions": [[1.412402, 1.412211, 7.987475], [4.236902, 1.412289, 0.000116], [1.412098, 4.236711, 7.987475], [4.236598, 4.236789, 0.000116], [0.000198, -4.3e-05, 1.996898], [2.824302, 2.824457, 1.996898], [1.412402, 1.412211, 3.993912], [4.236902, 1.412289, 3.99368], [1.412098, 4.236711, 3.993912], [4.236598, 4.236789, 3.99368], [5.648802, 4.3e-05, 5.990694], [2.824698, 2.824543, 5.990694], [0.0, 0.0, -0.0], [2.8245, 2.8245, -0.0], [-0.0, 0.0, 3.993796], [2.8245, 2.8245, 3.993796], [2.824537, -9e-06, 1.996898], [-3.7e-05, 2.824491, 1.996898], [2.824463, 9e-06, 5.990694], [3.7e-05, 2.824509, 5.990694]]}}, {"material": "KNbO₃", "is_an_ordered_model_of_an_alloy": false, "strains_along_the_cell_vectors_in_the_plane_percent": [-0.05, -0.05], "principal_strains_in_the_plane_percent": [-0.05, -0.05], "strain_along_the_growth_percent": 0.02, "mean_bonds_A": {"Nb–O": 1.998}, "mean_B_O_B_angles_degrees": {"in the plane": 180.0, "across the plane": 180.0}, "electronic_permittivity_r2scan": 5.73, "share_of_exact_exchange": 0.174, "orbitals_of_the_edges_r2scan": {"valence": {"O 2p": 1.0}, "conduction": {"Nb 4d": 1.0}}, "gap_eV": {"r²SCAN": 1.949, "HSE06": 2.83, "dielectric-dependent hybrid": 2.935, "that hybrid with spin–orbit coupling": 2.891}, "structure_before_relaxing_A": {"symbols": ["O", "O", "O", "O", "O", "O", "O", "O", "O", "O", "O", "O", "Nb", "Nb", "Nb", "Nb", "K", "K", "K", "K"], "cell": [[5.649, 0.0, 0.0], [0.0, 5.649, 0.0], [0.0, 0.0, 7.994546]], "positions": [[1.271025, 1.553475, -0.199892], [4.095525, 1.271025, 0.199892], [1.553475, 4.377975, -0.199892], [4.377975, 4.095525, 0.199892], [0.28241, 0.0, 1.998637], [2.54209, 2.8245, 1.998637], [1.271025, 1.553475, 4.197165], [4.095525, 1.271025, 3.797381], [1.553475, 4.377975, 4.197165], [4.377975, 4.095525, 3.797381], [-0.28241, 0.0, 5.99591], [3.10691, 2.8245, 5.99591], [0.0, 0.0, 0.0], [2.8245, 2.8245, 0.0], [0.0, 0.0, 3.997273], [2.8245, 2.8245, 3.997273], [2.8245, 0.0, 1.998637], [0.0, 2.8245, 1.998637], [2.8245, 0.0, 5.99591], [0.0, 2.8245, 5.99591]]}, "structure_after_relaxing_A": {"symbols": ["O", "O", "O", "O", "O", "O", "O", "O", "O", "O", "O", "O", "Nb", "Nb", "Nb", "Nb", "K", "K", "K", "K"], "cell": [[5.649, 0.0, 0.0], [0.0, 5.649, 0.0], [0.0, 0.0, 7.993868]], "positions": [[1.412339, 1.412185, 7.993782], [4.236839, 1.412315, 8.6e-05], [1.412161, 4.236685, 7.993782], [4.236661, 4.236815, 8.6e-05], [-0.000261, -0.000372, 1.998467], [2.824761, 2.824128, 1.998467], [1.412339, 1.412185, 3.99702], [4.236839, 1.412315, 3.996848], [1.412161, 4.236685, 3.99702], [4.236661, 4.236815, 3.996848], [5.649261, 0.000372, 5.995401], [2.824239, 2.824872, 5.995401], [-0.0, 0.0, 0.0], [2.8245, 2.8245, 0.0], [-0.0, 0.0, 3.996934], [2.8245, 2.8245, 3.996934], [2.824142, -0.000305, 1.998467], [0.000358, 2.824195, 1.998467], [2.824858, 0.000305, 5.995401], [-0.000358, 2.824805, 5.995401]]}}], "superlattice": {"thicknesses_A": {"BaTiO₃": 22.0, "KNbO₃": 26.0}, "atoms_held": [1, 3, 6, 8, 11, 14, 17, 20, 23, 26, 29, 31, 34, 36, 39, 42, 45, 48, 51, 53, 56, 59, 63, 66, 70, 73, 76, 79, 82, 85, 89, 92, 95, 98, 102, 105, 108, 111, 115, 118], "structure_before_relaxing_A": {"symbols": ["O", "O", "O", "O", "O", "O", "O", "O", "O", "O", "O", "O", "O", "O", "O", "O", "O", "O", "O", "O", "O", "O", "O", "O", "O", "O", "O", "O", "O", "O", "O", "O", "O", "Ti", "Ti", "Ti", "Ti", "Ti", "Ti", "Ti", "Ti", "Ti", "Ti", "Ti", "Ba", "Ba", "Ba", "Ba", "Ba", "Ba", "Ba", "Ba", "Ba", "Ba", "Ba", "O", "O", "O", "O", "O", "O", "O", "O", "O", "O", "O", "O", "O", "O", "O", "O", "O", "O", "O", "O", "O", "O", "O", "O", "O", "O", "O", "O", "O", "O", "O", "O", "O", "O", "O", "O", "O", "O", "O", "Nb", "Nb", "Nb", "Nb", "Nb", "Nb", "Nb", "Nb", "Nb", "Nb", "Nb", "Nb", "Nb", "K", "K", "K", "K", "K", "K", "K", "K", "K", "K", "K", "K", "K"], "cell": [[5.649, 0.0, 0.0], [0.0, 5.649, 0.0], [0.0, 0.0, 47.945949]], "positions": [[1.412402, 1.412211, 47.945832], [1.412402, 1.412211, 7.987475], [1.412402, 1.412211, 15.975067], [4.236902, 1.412289, 7.987708], [4.236902, 1.412289, 15.9753], [1.412098, 4.236711, 47.945832], [1.412098, 4.236711, 7.987475], [1.412098, 4.236711, 15.975067], [4.236598, 4.236789, 7.987708], [4.236598, 4.236789, 15.9753], [0.000198, 5.648957, 1.996898], [0.000198, 5.648957, 9.98449], [0.000198, 5.648957, 17.972082], [2.824302, 2.824457, 1.996898], [2.824302, 2.824457, 9.98449], [2.824302, 2.824457, 17.972082], [1.412402, 1.412211, 3.993912], [1.412402, 1.412211, 11.981504], [1.412402, 1.412211, 19.969096], [4.236902, 1.412289, 3.99368], [4.236902, 1.412289, 11.981272], [4.236902, 1.412289, 19.968864], [1.412098, 4.236711, 3.993912], [1.412098, 4.236711, 11.981504], [1.412098, 4.236711, 19.969096], [4.236598, 4.236789, 3.99368], [4.236598, 4.236789, 11.981272], [4.236598, 4.236789, 19.968864], [5.648802, 4.3e-05, 5.990694], [5.648802, 4.3e-05, 13.978286], [2.824698, 2.824543, 5.990694], [2.824698, 2.824543, 13.978286], [2.824698, 2.824543, 21.965878], [-0.0, -0.0, 0.0], [-0.0, -0.0, 7.987592], [-0.0, -0.0, 15.975184], [2.8245, 2.8245, 7.987592], [2.8245, 2.8245, 15.975184], [-0.0, -0.0, 3.993796], [-0.0, -0.0, 11.981388], [-0.0, -0.0, 19.96898], [2.8245, 2.8245, 3.993796], [2.8245, 2.8245, 11.981388], [2.8245, 2.8245, 19.96898], [2.824537, 5.648991, 1.996898], [2.824537, 5.648991, 9.98449], [2.824537, 5.648991, 17.972082], [5.648963, 2.824491, 1.996898], [5.648963, 2.824491, 9.98449], [5.648963, 2.824491, 17.972082], [2.824463, 9e-06, 5.990694], [2.824463, 9e-06, 13.978286], [3.7e-05, 2.824509, 5.990694], [3.7e-05, 2.824509, 13.978286], [3.7e-05, 2.824509, 21.965878], [1.412339, 1.412185, 23.964259], [1.412339, 1.412185, 31.958127], [1.412339, 1.412185, 39.951995], [4.236839, 1.412315, 23.964431], [4.236839, 1.412315, 31.958299], [4.236839, 1.412315, 39.952167], [4.236839, 1.412315, 8.6e-05], [1.412161, 4.236685, 23.964259], [1.412161, 4.236685, 31.958127], [1.412161, 4.236685, 39.951995], [4.236661, 4.236815, 23.964431], [4.236661, 4.236815, 31.958299], [4.236661, 4.236815, 39.952167], [4.236661, 4.236815, 8.6e-05], [5.648739, 5.648628, 25.962812], [5.648739, 5.648628, 33.95668], [5.648739, 5.648628, 41.950548], [2.824761, 2.824128, 25.962812], [2.824761, 2.824128, 33.95668], [2.824761, 2.824128, 41.950548], [1.412339, 1.412185, 27.961365], [1.412339, 1.412185, 35.955233], [1.412339, 1.412185, 43.949101], [4.236839, 1.412315, 27.961193], [4.236839, 1.412315, 35.955061], [4.236839, 1.412315, 43.948929], [1.412161, 4.236685, 27.961365], [1.412161, 4.236685, 35.955233], [1.412161, 4.236685, 43.949101], [4.236661, 4.236815, 27.961193], [4.236661, 4.236815, 35.955061], [4.236661, 4.236815, 43.948929], [0.000261, 0.000372, 21.965878], [0.000261, 0.000372, 29.959746], [0.000261, 0.000372, 37.953614], [0.000261, 0.000372, 45.947482], [2.824239, 2.824872, 29.959746], [2.824239, 2.824872, 37.953614], [2.824239, 2.824872, 45.947482], [-0.0, -0.0, 23.964345], [-0.0, -0.0, 31.958213], [-0.0, -0.0, 39.952081], [2.8245, 2.8245, 23.964345], [2.8245, 2.8245, 31.958213], [2.8245, 2.8245, 39.952081], [2.8245, 2.8245, 0.0], [-0.0, -0.0, 27.961279], [-0.0, -0.0, 35.955147], [-0.0, -0.0, 43.949015], [2.8245, 2.8245, 27.961279], [2.8245, 2.8245, 35.955147], [2.8245, 2.8245, 43.949015], [2.824142, 5.648695, 25.962812], [2.824142, 5.648695, 33.95668], [2.824142, 5.648695, 41.950548], [0.000358, 2.824195, 25.962812], [0.000358, 2.824195, 33.95668], [0.000358, 2.824195, 41.950548], [2.824858, 0.000305, 21.965878], [2.824858, 0.000305, 29.959746], [2.824858, 0.000305, 37.953614], [2.824858, 0.000305, 45.947482], [5.648642, 2.824805, 29.959746], [5.648642, 2.824805, 37.953614], [5.648642, 2.824805, 45.947482]]}, "structure_after_relaxing_A": {"symbols": ["O", "O", "O", "O", "O", "O", "O", "O", "O", "O", "O", "O", "O", "O", "O", "O", "O", "O", "O", "O", "O", "O", "O", "O", "O", "O", "O", "O", "O", "O", "O", "O", "O", "Ti", "Ti", "Ti", "Ti", "Ti", "Ti", "Ti", "Ti", "Ti", "Ti", "Ti", "Ba", "Ba", "Ba", "Ba", "Ba", "Ba", "Ba", "Ba", "Ba", "Ba", "Ba", "O", "O", "O", "O", "O", "O", "O", "O", "O", "O", "O", "O", "O", "O", "O", "O", "O", "O", "O", "O", "O", "O", "O", "O", "O", "O", "O", "O", "O", "O", "O", "O", "O", "O", "O", "O", "O", "O", "O", "Nb", "Nb", "Nb", "Nb", "Nb", "Nb", "Nb", "Nb", "Nb", "Nb", "Nb", "Nb", "Nb", "K", "K", "K", "K", "K", "K", "K", "K", "K", "K", "K", "K", "K"], "cell": [[5.649, 0.0, 0.0], [0.0, 5.649, 0.0], [0.0, 0.0, 47.945949]], "positions": [[1.409047, 1.408854, 47.983948], [1.412402, 1.412211, 7.987475], [1.413022, 1.411773, 15.970909], [4.236902, 1.412289, 7.987708], [4.236282, 1.411851, 15.971142], [1.408743, 4.240068, 47.983948], [1.412098, 4.236711, 7.987475], [1.412718, 4.237149, 15.970909], [4.236598, 4.236789, 7.987708], [4.235978, 4.237227, 15.971142], [0.000198, 5.648957, 1.990091], [0.000198, 5.648957, 9.98449], [0.000198, 5.648957, 17.970039], [2.824302, 2.824457, 2.042413], [2.824302, 2.824457, 9.98449], [2.824302, 2.824457, 17.970902], [1.409457, 1.409262, 4.007202], [1.412402, 1.412211, 11.981504], [1.401784, 1.422766, 19.952794], [4.239847, 1.40934, 4.00697], [4.236902, 1.412289, 11.981272], [4.24752, 1.422844, 19.952562], [1.409153, 4.23966, 4.007202], [1.412098, 4.236711, 11.981504], [1.40148, 4.226156, 19.952794], [4.239543, 4.239738, 4.00697], [4.236598, 4.236789, 11.981272], [4.247216, 4.226234, 19.952562], [5.648802, 4.3e-05, 5.994682], [5.648802, 4.3e-05, 13.978286], [2.824698, 2.824543, 6.00451], [2.824698, 2.824543, 13.978286], [2.824698, 2.824543, 21.993347], [0.0, 0.0, 0.009885], [0.0, 0.0, 7.987592], [0.0, 0.0, 15.96812], [2.8245, 2.8245, 7.987592], [2.8245, 2.8245, 15.967111], [0.0, 0.0, 4.012611], [0.0, 0.0, 11.981388], [0.0, 0.0, 19.941179], [2.8245, 2.8245, 3.998739], [2.8245, 2.8245, 11.981388], [2.8245, 2.8245, 19.93986], [2.824537, 5.648991, 2.016987], [2.824537, 5.648991, 9.98449], [2.824537, 5.648991, 17.996419], [5.648963, 2.824491, 2.016989], [5.648963, 2.824491, 9.98449], [5.648963, 2.824491, 17.96408], [2.824463, 9e-06, 5.998436], [2.824463, 9e-06, 13.978286], [3.7e-05, 2.824509, 5.998438], [3.7e-05, 2.824509, 13.978286], [3.7e-05, 2.824509, 21.879685], [1.40171, 1.422806, 23.963208], [1.412339, 1.412185, 31.958127], [1.418999, 1.418848, 39.953794], [4.247468, 1.422936, 23.96338], [4.236839, 1.412315, 31.958299], [4.230179, 1.418978, 39.953966], [4.240194, 1.408958, 0.038202], [1.401532, 4.226064, 23.963208], [1.412161, 4.236685, 31.958127], [1.418821, 4.230022, 39.953794], [4.24729, 4.226194, 23.96338], [4.236661, 4.236815, 31.958299], [4.230001, 4.230152, 39.953966], [4.240016, 4.240172, 0.038202], [5.648739, 5.648628, 25.967604], [5.648739, 5.648628, 33.95668], [5.648739, 5.648628, 41.932446], [2.824761, 2.824128, 25.968149], [2.824761, 2.824128, 33.95668], [2.824761, 2.824128, 41.96408], [1.412596, 1.411922, 27.964688], [1.412339, 1.412185, 35.955233], [1.414098, 1.413943, 43.956599], [4.236582, 1.412052, 27.964516], [4.236839, 1.412315, 35.955061], [4.23508, 1.414073, 43.956427], [1.412418, 4.236948, 27.964688], [1.412161, 4.236685, 35.955233], [1.41392, 4.234927, 43.956599], [4.236404, 4.237078, 27.964516], [4.236661, 4.236815, 35.955061], [4.234902, 4.235057, 43.956427], [0.000261, 0.000372, 21.992818], [0.000261, 0.000372, 29.961919], [0.000261, 0.000372, 37.953614], [0.000261, 0.000372, 45.951878], [2.824239, 2.824872, 29.962752], [2.824239, 2.824872, 37.953614], [2.824239, 2.824872, 45.961523], [0.0, 0.0, 23.957751], [0.0, 0.0, 31.958213], [0.0, 0.0, 39.993451], [2.8245, 2.8245, 23.956944], [2.8245, 2.8245, 31.958213], [2.8245, 2.8245, 39.905009], [2.8245, 2.8245, -0.09068], [0.0, 0.0, 27.963082], [0.0, 0.0, 35.955147], [0.0, 0.0, 44.034501], [2.8245, 2.8245, 27.962424], [2.8245, 2.8245, 35.955147], [2.8245, 2.8245, 43.873378], [2.824142, 5.648695, 25.970998], [2.824142, 5.648695, 33.95668], [2.824142, 5.648695, 41.95023], [0.000358, 2.824195, 25.987341], [0.000358, 2.824195, 33.95668], [0.000358, 2.824195, 41.950226], [2.824858, 0.000305, 21.890138], [2.824858, 0.000305, 29.962272], [2.824858, 0.000305, 37.953614], [2.824858, 0.000305, 45.959119], [5.648642, 2.824805, 29.962972], [5.648642, 2.824805, 37.953614], [5.648642, 2.824805, 45.95914]]}}, "run_times": ["r²SCAN relaxation of a strained layer in the DFT code, 4 runs (20 atoms): 22 to 36 s each on 16 vCPUs (AMD EPYC, Intel Xeon).", "r²SCAN bands and permittivity of a strained layer in the DFT code, 2 runs (20 atoms): 106 to 161 s each on 16 vCPUs (Intel Xeon).", "r²SCAN, HSE06, dielectric-dependent hybrid and spin–orbit levels of a strained layer in the DFT code, 2 runs (20 atoms): 122 to 130 s each on 16 vCPUs (AMD EPYC, Intel Xeon).", "r²SCAN relaxation of the superlattice (120 atoms): 357 s on 16 vCPUs (Intel Xeon)."]}